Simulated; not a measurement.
{"formula": "Fe3RhIr6", "space_group": "P2_1/m", "property": "Mössbauer parameters", "of": {"nucleus": "193Ir"}, "method": {"name": "r²SCAN", "program": "dft", "known_error": "These runs use the DFT code's usual PAW data, as the ground state did."}, "notes": ["The hyperfine field rests on the calculated magnetic order, leaves out its orbital and dipolar parts, which can be as large, and isn't given as a value. It has hardly been tested at this nucleus, and may be several times off.", "Spin–orbit coupling is left out, which can move the gradients at and beside Ir. In our tests it moved some heavy elements' by next to nothing, and Bi's in Bi₂Se₃ by over half.", "The gradients are those of the magnetic state, whose order, uneven filling of the orbitals or slight distortion can give a site a gradient or an asymmetry that the structure's symmetry forbids.", "The remaining notes are on the crystal's structure and ground state.", "r²SCAN puts the magnetic metals Cr, Fe and Co too low in energy beside many of their compounds, so one that has been made can seem unstable, most of all where that element is among its competing phases.", "r²SCAN can give a metal moments that are too large, or that the real one lacks, and can choose the wrong order."], "values": {"sites": {"Ir1": {"isomer_shift_mm_per_s": 0.46, "quadrupole_splitting_mm_per_s": 0.76, "Vzz_1e21_V_per_m2": 4.82, "asymmetry": 0.39, "Vzz_axis": "at 47° to its shortest bond (to Fe)", "contact_hyperfine_field_T": null}, "Ir2": {"isomer_shift_mm_per_s": 0.44, "quadrupole_splitting_mm_per_s": 0.76, "Vzz_1e21_V_per_m2": 4.9, "asymmetry": 0.08, "Vzz_axis": "at 55° to its shortest bond (to Fe)", "contact_hyperfine_field_T": null}, "Ir3": {"isomer_shift_mm_per_s": 0.42, "quadrupole_splitting_mm_per_s": 0.69, "Vzz_1e21_V_per_m2": 4.48, "asymmetry": 0.07, "Vzz_axis": "at 48° to its shortest bond (to Fe)", "contact_hyperfine_field_T": null}, "Ir4": {"isomer_shift_mm_per_s": 0.35, "quadrupole_splitting_mm_per_s": -0.85, "Vzz_1e21_V_per_m2": -5.39, "asymmetry": 0.41, "Vzz_axis": "at 47° to its shortest bond (to Ir)", "contact_hyperfine_field_T": null}, "Ir5": {"isomer_shift_mm_per_s": 0.48, "quadrupole_splitting_mm_per_s": 0.75, "Vzz_1e21_V_per_m2": 4.85, "asymmetry": 0.12, "Vzz_axis": "at 48° to its shortest bond (to Fe)", "contact_hyperfine_field_T": null}, "Ir6": {"isomer_shift_mm_per_s": 0.53, "quadrupole_splitting_mm_per_s": 1.14, "Vzz_1e21_V_per_m2": 7.27, "asymmetry": 0.33, "Vzz_axis": "at 48° to its shortest bond (to Fe)", "contact_hyperfine_field_T": null}}, "mean_isomer_shift_mm_per_s": 0.45}, "structure": {"cell": {"a": 8.298, "b": 3.844, "c": 8.527, "beta": 92.03}, "sites": [["Fe", "2e", 0.0502, 0.25, 0.3991], ["Fe", "2e", 0.2473, 0.25, 0.9891], ["Fe", "2e", 0.8522, 0.25, 0.8075], ["Rh", "2e", 0.4508, 0.25, 0.5973], ["Ir", "2e", 0.1437, 0.25, 0.695], ["Ir", "2e", 0.3398, 0.25, 0.2912], ["Ir", "2e", 0.5524, 0.25, 0.9025], ["Ir", "2e", 0.6504, 0.25, 0.2036], ["Ir", "2e", 0.7593, 0.25, 0.5066], ["Ir", "2e", 0.9536, 0.25, 0.102]], "relaxed_in": "r²SCAN", "starting_structure": "a calculated one from the Alexandria database"}, "ground_state": {"method": "r²SCAN", "program": "dft", "energy_above_hull_meV_per_atom": 42, "magnetic_order": "antiferromagnetic"}, "notes_on_the_results": {"notes": ["The parameters are for atoms at rest. Velocities are for the γ ray of 73 keV. The splitting has the sign of eQVzz, for the ground level's tabulated quadrupole moment Q of +751 mb (Stone, IAEA, INDC(NDS)-0833, 2021). A site's number counts its element's sites in the structure's order.", "At Ir1 the calculation gives a contact hyperfine field of size 8.2 T.", "At Ir2 the calculation gives a contact hyperfine field of size 1.2 T.", "At Ir3 the calculation gives a contact hyperfine field of size 13.9 T.", "At Ir4 the calculation gives a contact hyperfine field of size 29.9 T.", "At Ir5 the calculation gives a contact hyperfine field of size 3.2 T.", "At Ir6 the calculation gives a contact hyperfine field of size 9.4 T.", "By Löwdin's projections in the DFT code, Ir2's d orbitals hold 7.97 electrons, and dxy + dx²−y² − (dxz + dyz)/2 − dz² is −0.06, with z along the axis of Vzz; Ir4's d orbitals hold 7.88 electrons, and dxy + dx²−y² − (dxz + dyz)/2 − dz² is +0.03, with z along the axis of Vzz; Ir6's d orbitals hold 8.03 electrons, and dxy + dx²−y² − (dxz + dyz)/2 − dz² is −0.12, with z along the axis of Vzz. These counts move charge from anions to cations, so they compare only between sites with like neighbours, and to about 0.03 electron. A positive imbalance makes Vzz more positive, but uneven p orbitals, which aren't counted, often outweigh it.", "The isomer shift is against Ir metal, from the density at the nucleus by a straight line that is fitted to the measured shifts of 7 sites. So few sites make the known error itself unsure, and five of them are complex ions, which we calculated in salts of our own choice."]}, "run_times": {"this_property": ["r²SCAN single point with electric field gradients (40 atoms, 200 k-points, spin-polarised): 5.0 min on 16 vCPUs (Intel Xeon).", "r²SCAN single point with electric field gradients on a coarser k-mesh as a check (40 atoms, 108 k-points, spin-polarised): 2.8 min on 16 vCPUs (Intel Xeon).", "r²SCAN single point (40 atoms, 180 k-points, spin-polarised): 15 min on 16 vCPUs (Intel Xeon).", "Together these used 6.1 vCPU-hours."]}}